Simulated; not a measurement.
{"formula": "TaCoB3", "space_group": "Cmcm", "property": "optical response and colour of a metal", "method": {"name": "r²SCAN", "program": "dft", "known_error": "In our tests on 21 metals, its reflectance near 633 nm missed the measured one by 4 percentage points in the median, but by 19 to 28 in copper, TiN and AuAl₂, and in an earlier test by 38 in VN."}, "notes": ["The spectrum is that of independent particles, without local fields or spin–orbit coupling. The free electrons' damping isn't calculated, but taken as 0.1 eV. The transitions between bands are smeared by 0.1 eV, and their lifetimes, which would smooth peaks and dips, are left out.", "A reflectance is a flat surface's at normal incidence, and the colour is that of its mirror reflection in daylight. They and ε are means over polarisations. The film is free-standing and has that mean ε, and the sunlight is AM1.5G. The sphere is far smaller than the wavelength, and a value for a range is a mean over photon energy.", "The lowest plasmon is taken as the first energy at which ε₁ rises through zero with an ε₂ under 2, or under 5 if that zero is sharp. The strongest peak of energy loss can lie far higher. Over 8 eV ε₁ often grazes zero, so the plasmon can be many eV wide, and another zero could have counted. Its energy hasn't been tested against measurement.", "The remaining notes are on the crystal's structure and ground state.", "r²SCAN puts the magnetic metals Cr, Fe and Co too low in energy beside many of their compounds, so one that has been made can seem unstable, most of all where that element is among its competing phases."], "values": {"unscreened_plasma_energy_of_free_electrons_eV": 4.06, "least_unscreened_plasma_energy_over_polarisations_eV": 3.49, "polarisation_of_plasmon_and_onset": "along c", "lowest_plasmon_eV": 23.44, "interband_onset_eV": null, "reflectance_percent": {"450 nm": 51, "550 nm": 55, "633 nm": 58, "650 nm": 58}, "permittivity_at_633_nm": {"ε1": 2.8, "ε2": 28}, "interband_ε2": {"0.5 eV": 47, "0.75 eV": 44, "1 eV": 34, "1.25 eV": 28, "1.5 eV": 37, "2 eV": 28, "3 eV": 17, "5 eV": 12}, "colour_CIELAB": {"L*": 79, "a*": 1, "b*": 5, "C*": 5}, "sunlight_absorbed_by_an_opaque_piece_percent": 42, "daylight_through_a_10_nm_film_percent": 19, "width_of_hyperbolic_range_eV": 0.0, "absorption_of_a_small_sphere_in_water_um2_per_um3": {"400 to 700 nm": 13, "700 to 1350 nm": 3.9}, "mean_interband_ε2_from_800_to_2500_nm": 37}, "structure": {"cell": {"a": 3.178, "b": 17.725, "c": 3.053}, "sites": [["Ta", "4c", 0, 0.077, 0.25], ["Co", "4c", 0, 0.7947, 0.25], ["B", "4c", 0, 0.3701, 0.25], ["B", "4c", 0, 0.4743, 0.25], ["B", "4c", 0, 0.6824, 0.25]], "relaxed_in": "r²SCAN", "starting_structure": "a calculated one from the Alexandria database"}, "ground_state": {"method": "r²SCAN", "program": "dft", "energy_above_hull_meV_per_atom": 25, "magnetic_order": "none"}, "notes_on_the_results": {"notes": ["The DFT code found the electrons' ground state again for the spectrum, with its own PAW datasets, at the structure that an earlier build had relaxed. The spectrum's ε₁ includes, at each photon energy, the part from the empty bands above those that are summed, and from the atoms' cores where their datasets allow that.", "The free electrons' plasma energy is 4.06 eV (3.9 along a, 3.5 along b and 4.7 along c). The plasmon is given for light polarised along c, where the crystal conducts best. That polarisation's ε₁ first rises through zero at 0.86 eV, but with an ε₂ of 29 that is too damped to count as a plasmon. The lowest zero that is sharp, or has little loss, is the plasmon at 23.44 eV.", "Up to 8 eV, the mean ε₂ of the transitions between bands has a local peak of 37 at 1.5 eV. For light polarised along c, the ε₂ of the transitions between bands is already over 1 at 0.3 eV, the lowest energy that is looked at, so no onset is given. A clear window, in which it stays under 1 just above the plasmon, is looked for only where the plasmon lies under 5 eV.", "At 633 nm, by axis, ε is 9.0 + 36i along a, 2.4 + 26i along b and −3.0 + 22i along c. Depending on the polarisation, it reflects 60% along a, 57% along b and 58% along c, a contrast of 3 points.", "The absorption of a small sphere of it in water has no strong, clear peak between 0.5 and 5 eV, but rises to 37 μm² per μm³ by 5 eV. The sphere's plasmon needs ε₁ near −3.5 and a small ε₂.", "From 1.56 eV to 3.78 eV, ε₁ is negative for one polarisation and positive for another, and that is the widest of several such stretches. But to count as hyperbolic it has to be larger in size than ε₂ in both, and no such range is 0.05 eV wide. Within that stretch it comes nearest at 2.89 eV, where ε is −2.9 + 18i along a, 2.4 + 18i along b and 2.8 + 17i along c."]}, "run_times": {"this_property": ["r²SCAN single point with independent-particle optics (10 atoms, 720 k-points, 54 empty bands, k·p interpolation between 360 of the k-points): 69 s on 16 vCPUs (Intel Xeon)."]}}